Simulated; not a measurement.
{"formula": "CoP3", "space_group": "Im-3", "property": "relaxed structure and ground state", "method": {"name": "vdW-DF3-opt2", "program": "VASP 6.6.1", "in_general": "The crystal is relaxed with density functional theory in VASP, a plane-wave PAW code, using vdW-DF3-opt2, a nonlocal van der Waals functional, with spin. DFT starts from a learned potential's guess (PET-MAD or PET-OMat) where that lies near the starting structure, and from the starting structure too where the guess goes far. A few collinear magnetic orders are tried wherever a moment survives, and the relaxation keeps the starting symmetry unless such an order lowers it. All this is at 0 K, for perfectly ordered crystals, without zero-point energy, spin–orbit coupling or a Hubbard U. VASP gives the energies, forces and stresses, and our own optimiser moves the atoms and the cell, with the stress corrected for the finite cutoff."}, "values": {"volume_Å3_per_atom": 14.27, "density_g_per_cm3": 4.42, "formation_energy_eV_per_atom": -0.556, "band_gap_eV": 0.0, "magnetic_order": "none"}, "structure": {"cell": {"a": 7.701}, "sites": [["Co", "8c", 0.25, 0.25, 0.25], ["P", "24g", 0, 0.1463, 0.3472]], "relaxed_in": "vdW-DF3-opt2", "starting_structure": "a measured one from the Crystallography Open Database", "before_relaxation": {"space_group": "Im-3", "cell": {"a": 7.711}, "sites": [["Co", "8c", 0.25, 0.25, 0.25], ["P", "24g", 0, 0.1451, 0.349]]}}, "measured": ["Measured at an unlisted temperature: a = 7.711 Å (Jeitschko et al., Zeitschrift für anorganische und allgemeine Chemie 626, 1112, 2000; COD 1526482). The relaxed volume is 0.4% smaller. In the measured cell, the relaxed fractional coordinates put every atom within 0.02 Å of its measured place."], "notes_on_the_results": {"notes": ["Relaxed CoP₃: space group Im-3, 16 atoms in the primitive cell, 14.27 Å³ per atom, 4.42 g/cm³", "Neighbours: Co has 6 P at 2.21 Å [CoP₆ octahedron, angles 84 to 96°]. P has 2 Co at 2.21 Å and 2 P at 2.25 and 2.35 Å. The shortest Co–Co distance is 3.85 Å.", "Formation energy: −0.556 eV per atom, from ferromagnetic hcp Co (space group P6_3/mmc) and black P (space group Cmce; measured enthalpies start from red P or else from white P, which lies higher).", "Magnetism: no moments. No lower state came from starting with parallel spins.", "Band gap (vdW-DF3-opt2): none, as the valence and conduction bands overlap, by at least 0.13 eV. The density of states at the Fermi level, averaged over about 0.1 eV, is 0.03 per eV per atom."]}, "run_times": {"this_calculation": ["VASP, vdW-DF3-opt2 single point, 5 runs (16 atoms): from 35 s (3×3×3 k-mesh, spin-polarised, light settings) to 81 s (5×5×5 k-mesh, spin-polarised, light settings) on 32 vCPUs, summing to 4.8 min.", "The learned potential PET-OMat, finite-difference Hessian to precondition DFT's relaxation (16 atoms): 8 s on 4 vCPUs (Intel Xeon).", "VASP, vdW-DF3-opt2 relaxation (16 atoms, 5×5×5 k-mesh, 4 steps): 2.7 min on 32 vCPUs (Intel Xeon).", "VASP, vdW-DF3-opt2 single point with band energies (16 atoms, 6×6×6 k-mesh, bands at 160 k-points): 4.6 min on 32 vCPUs (AMD EPYC).", "Together these used 6.4 vCPU-hours."]}}